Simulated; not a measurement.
{"formula": "Ba6SbB3S12", "space_group": "P2_1/c", "property": "relaxed structure and ground state", "method": {"name": "PBE", "program": "dft", "in_general": "The crystal is relaxed with density functional theory in a plane-wave PAW code, using PBE, a GGA functional, with spin. DFT starts from a learned potential's guess (PET-MAD or PET-OMat) where that lies near the starting structure, and from the starting structure too where the guess goes far. A few collinear magnetic orders are tried wherever a moment survives, and the relaxation keeps the starting symmetry unless such an order lowers it. All this is at 0 K, for perfectly ordered crystals, without zero-point energy, spin–orbit coupling, a Hubbard U or long-range dispersion forces."}, "values": {"volume_Å3_per_atom": 26.38, "density_g_per_cm3": 3.9, "formation_energy_eV_per_atom": -1.426, "band_gap_eV": 2.56, "least_direct_gap_eV": 2.56, "magnetic_order": "none"}, "structure": {"cell": {"a": 13.053, "b": 21.258, "c": 8.561, "beta": 102.22}, "sites": [["Ba", "4e", 0.0129, 0.156, 0.3621], ["Ba", "4e", 0.1086, 0.6325, 0.6648], ["Ba", "4e", 0.2623, 0.0818, 0.058], ["Ba", "4e", 0.2673, 0.0106, 0.5551], ["Ba", "4e", 0.3669, 0.6386, 0.4076], ["Ba", "4e", 0.4909, 0.6651, 0.9676], ["Sb", "4e", 0.2574, 0.2458, 0.2325], ["B", "4e", 0.0563, 0.0071, 0.7674], ["B", "4e", 0.2425, 0.7214, 0.0277], ["B", "4e", 0.4725, 0.5301, 0.7343], ["S", "4e", 0.0792, 0.0164, 0.2442], ["S", "4e", 0.0931, 0.0855, 0.709], ["S", "4e", 0.1038, 0.2046, 0.036], ["S", "4e", 0.1495, 0.7309, 0.3916], ["S", "4e", 0.1623, 0.5475, 0.3487], ["S", "4e", 0.2224, 0.6365, 0.0329], ["S", "4e", 0.2617, 0.1506, 0.4092], ["S", "4e", 0.3388, 0.5557, 0.7344], ["S", "4e", 0.359, 0.745, 0.6568], ["S", "4e", 0.401, 0.2061, 0.1133], ["S", "4e", 0.4341, 0.4129, 0.3136], ["S", "4e", 0.491, 0.5507, 0.2093]], "relaxed_in": "PBE", "starting_structure": "a measured one from the Crystallography Open Database", "before_relaxation": {"space_group": "P2_1/c", "cell": {"a": 12.925, "b": 21.139, "c": 8.419, "beta": 101.74}, "sites": [["Ba", "4e", 0.0126, 0.159, 0.3737], ["Ba", "4e", 0.1091, 0.6313, 0.6559], ["Ba", "4e", 0.2638, 0.0829, 0.0563], ["Ba", "4e", 0.2687, 0.0124, 0.5466], ["Ba", "4e", 0.3694, 0.6373, 0.403], ["Ba", "4e", 0.4865, 0.667, 0.9672], ["Sb", "4e", 0.2602, 0.2471, 0.2368], ["B", "4e", 0.0562, 0.0051, 0.7679], ["B", "4e", 0.2359, 0.7206, 0.0245], ["B", "4e", 0.4715, 0.5309, 0.734], ["S", "4e", 0.0785, 0.0196, 0.2357], ["S", "4e", 0.0914, 0.0843, 0.7092], ["S", "4e", 0.1116, 0.2049, 0.0375], ["S", "4e", 0.1332, 0.7378, 0.3924], ["S", "4e", 0.1647, 0.5492, 0.3426], ["S", "4e", 0.2311, 0.6351, 0.0287], ["S", "4e", 0.2633, 0.1532, 0.4149], ["S", "4e", 0.3364, 0.5559, 0.7263], ["S", "4e", 0.3461, 0.7396, 0.6566], ["S", "4e", 0.4083, 0.2063, 0.1268], ["S", "4e", 0.4335, 0.4127, 0.3144], ["S", "4e", 0.4939, 0.5497, 0.2012]]}}, "measured": ["The calculation began from the structure of COD 4342932 (Li et al., Inorganic Chemistry, 2015, doi:10.1021/acs.inorgchem.5b00189)."], "notes_on_the_results": {"notes": ["Relaxed Ba₆SbB₃S₁₂: space group P2_1/c, 88 atoms in the primitive cell, 26.38 Å³ per atom, 3.90 g/cm³", "Neighbours: Ba1 and Ba2 have 8 S at 3.13 to 3.47 Å [1 more S at 4.06 to 4.08 Å]. Ba3 and Ba6 have 9 S at 3.18 to 3.71 Å. Ba4 has 8 S at 3.18 to 3.39 Å. Ba5 has 9 S at 3.13 to 3.43 Å. Sb has 3 S (1 at 2.46, 1 at 2.49 and 1 at 2.52 Å) [SbS₃ trigonal pyramid]. B1, B2 and B3 have 3 S at 1.81 to 1.83 Å. S1, S2, S4, S9, S11 and S12 have 1 B at 1.81 to 1.83 Å and 4 Ba at 3.13 to 3.47 Å. S3, S7 and S10 have 1 Sb at 2.46 to 2.52 Å and 4 Ba at 3.18 to 3.67 Å. S5, S6 and S8 have 1 B at 1.82 to 1.83 Å and 5 Ba at 3.18 to 3.71 Å. The shortest Ba–B distance is 3.47 Å and Ba–Sb 3.80 Å.", "Formation energy: −1.426 eV per atom, from bcc Ba (space group Im-3m), rhombohedral Sb (space group R-3m), α-rhombohedral B (space group R-3m) and orthorhombic S₈ (space group Fddd).", "Magnetism: no moments survive from a start with parallel spins.", "Band gap (PBE): 2.56 eV, direct, at a point near k = (0.12, 0, −0.15). Here k is in the reciprocal axes of the conventional cell."]}, "run_times": {"this_calculation": ["The learned potential PET-MAD, first guess at the structure, which DFT may not use (88 atoms): 20 s on 4 vCPUs (AMD EPYC).", "PBE single point, 2 runs (88 atoms): 40 s (6 k-points, spin-polarised) and 45 s (24 k-points) on 16 vCPUs (Intel Xeon).", "PBE relaxation (88 atoms, 6 k-points, 7 steps): 46 s on 16 vCPUs (AMD EPYC).", "PBE single point with band energies, 3 runs (88 atoms, 6 k-points): from 43 s (bands at 11 k-points) to 2.0 min (bands at 48 k-points) on 16 vCPUs, summing to 4.5 min.", "Together these used 1.8 vCPU-hours."]}}